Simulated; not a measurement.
{"formula": "La3Ni2Ir7", "space_group": "R-3m", "property": "orbital make-up of the electronic states", "method": {"name": "r²SCAN, with Löwdin's projections of the states", "program": "our DFT code", "known_error": "In our tests on 61 crystals, our DFT code and VASP agreed within 0.05 eV on a centre and 1 point on a share nine times in ten, but another choice of orbitals often changes a share by 10 to 60% of itself, and typically moves a centre by 0.1 eV, or by 0.3 for an early metal's d and 0.7 for a metal's p."}, "notes": ["Our DFT code projects the states on free atoms' orbitals, made orthogonal by Löwdin's method, and our own script averages over energy, so counts and shares are approximate.", "A shell's centre is the mean energy of the middle 80% of its filled states, over all its element's atoms, and its marks are the means around their 10% and 90% points. Its count includes its share of the bonds, so a formally empty shell has one too.", "Energies are from the Fermi level, and states are counted down to −12 eV, or −17 for La 5d. A shell may have gaps between its marks, so its centre is a mean and needn't be a level. Weight in a distant band can pull a mark far out, and the centre too.", "Densities of states are of both spins, and are converged to about 5%, except beside narrow peaks and in dips. Those at the Fermi level are averaged over about 0.1 eV, so beside a steep edge they take in its tail.", "The rest of the states lies in shells that aren't named, such as most elements' outer s, or in no orbital, as between the atoms. Most metals' empty p shells aren't projected on, so their neighbours' counts and shares take in part of that weight.", "The d shell of La is wide enough to take in part of the neighbours' states, so its weight in the filled states and at the Fermi level can be too high.", "The f shell of La is empty in the free atom, so its count is mixed in from other states, and its weight in the filled states and at the Fermi level depends much on the projection.", "These states are calculated without spin–orbit coupling, which would split Ir 5d."], "structure": {"cell": {"a": 5.349, "c": 25.681}, "sites": [["La", "3a", 0, 0, 0], ["La", "6c", 0, 0, 0.14], ["Ni", "6c", 0, 0, 0.333], ["Ir", "3b", 0, 0, 0.5], ["Ir", "18h", 0.1664, 0.8336, 0.2554]], "relaxed_in": "r²SCAN", "starting_structure": "a calculated one from the Alexandria database"}, "values": {"filled_shells": {"La 5d": {"electrons_per_atom": 2.3, "centre_eV": -3.02, "lower_mark_eV": -5.7, "upper_mark_eV": -0.8}, "La 4f": {"electrons_per_atom": 0.3, "centre_eV": -1.92, "lower_mark_eV": -4.4, "upper_mark_eV": -0.4}, "Ni 3d": {"electrons_per_atom": 8.8, "centre_eV": -1.86, "lower_mark_eV": -3.9, "upper_mark_eV": -0.6}, "Ir 5d": {"electrons_per_atom": 7.9, "centre_eV": -2.86, "lower_mark_eV": -5.1, "upper_mark_eV": -0.7}}, "states_at_the_fermi_level_per_eV_per_atom": 0.91, "mean_states_per_eV_per_atom_in_ranges_from_the_fermi_level": {"−1.5 to 0 eV": 1.41, "−0.3 to 0 eV": 0.92, "0 to 0.3 eV": 0.58, "0 to 1.5 eV": 0.6}, "shares_at_the_fermi_level_percent": {"Ir 5d": 65, "Ni 3d": 19, "La 5d": 7, "La 4f": 2, "the rest": 7}, "states_at_the_fermi_level_per_eV_per_atom_of_its_element": {"La 5d": 0.27, "La 4f": 0.06, "Ni 3d": 1.01, "Ir 5d": 1.02}}, "ground_state": {"method": "r²SCAN", "program": "our DFT code", "energy_above_hull_meV_per_atom": 4, "magnetic_order": "none"}, "notes_on_the_results": {"notes": ["Within 1.5 eV of the Fermi level the density of states, per eV and atom and averaged over about 0.1 eV, is highest (2.34) at −1.05 eV. It stays above half of that from −2.78 to −0.63 eV, which reaches beyond those 1.5 eV. Within 1.5 eV of the Fermi level it is lowest (0.42) at +0.35 eV."]}, "run_times": {"this_property": ["Our DFT code, r²SCAN single point with density of states (12 atoms, 8×8×8 k-mesh, 15×15×15 k-mesh for the density of states): 53 s on 16 vCPUs (AMD EPYC)."]}}